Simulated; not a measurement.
{"formula": "Sr7Ir4O19", "space_group": "P-1", "property": "band gap", "method": {"name": "HSE06, without phonons or spin–orbit coupling", "program": "dft", "known_error": "In our one test on a magnet of a 4d or 5d metal HSE06's gap was about 2 eV wider than the measured one, and in 44 magnetic insulators of 3d metals it missed by 0.7 eV on average."}, "notes": ["Whether the gap is direct is judged in the zone of the magnetic cell, which is twice as large as the crystal's primitive cell and folds its bands.", "Spin–orbit coupling, which is left out, may change this gap.", "The remaining notes are on the crystal's structure and ground state.", "The magnetic orders were compared without spin–orbit coupling, which is strong on Ir, and can change which is lowest.", "r²SCAN can choose the wrong magnetic order, or give one to a crystal that really has none."], "caution": "The crystal's structure or ground state is in some doubt; see the notes after the results.", "structure": {"cell": {"a": 5.528, "b": 7.363, "c": 10.489, "alpha": 97.71, "beta": 90.8, "gamma": 111.53}, "sites": [["Sr", "1a", 0, 0, 0], ["Sr", "2i", 0.087, 0.1628, 0.6634], ["Sr", "2i", 0.2887, 0.5845, 0.9095], ["Sr", "2i", 0.3593, 0.7116, 0.5433], ["Ir", "2i", 0.1695, 0.3376, 0.2801], ["Ir", "2i", 0.4698, 0.9328, 0.179], ["O", "1d", 0.5, 0, 0], ["O", "2i", 0.0072, 0.4964, 0.663], ["O", "2i", 0.1179, 0.2138, 0.4369], ["O", "2i", 0.1248, 0.7696, 0.1323], ["O", "2i", 0.1607, 0.8851, 0.7872], ["O", "2i", 0.1849, 0.397, 0.1108], ["O", "2i", 0.3755, 0.1695, 0.2162], ["O", "2i", 0.3975, 0.2619, 0.8739], ["O", "2i", 0.4524, 0.9084, 0.3546], ["O", "2i", 0.4909, 0.5245, 0.3465]], "relaxed_in": "r²SCAN", "starting_structure": "a guess, made by putting other elements into another crystal's structure, and relaxing or resizing it with learned potentials"}, "values": {"band_gap_eV": 1.89, "gap_type": "indirect, but nearly direct", "least_direct_gap_eV": 1.92, "band_gap_with_spin_orbit_eV": null}, "ground_state": {"method": "r²SCAN", "program": "dft", "energy_above_hull_meV_per_atom": 0, "band_gap_eV": 0.77, "band_gap_with_spin_orbit_eV": 0.58, "magnetic_order": "antiferromagnetic"}, "notes_on_the_results": {"notes": ["HSE06 with spin–orbit coupling isn't set up here for magnets. The change that the coupling makes in r²SCAN would leave a gap of 1.70 eV, but what it does to this partly filled shell there needn't hold in HSE06.", "The remaining notes are on the crystal's structure and ground state.", "The crystal's relaxation began in space group C2/m with 30 atoms in the primitive cell, and didn't keep that symmetry.", "The ground state's band edges weren't searched for again with spin–orbit coupling, so its gap with that may be too wide."]}, "run_times": {"this_property": ["HSE06 single point with band energies (60 atoms, 8 k-points, bands at 3 k-points, spin-polarised): 91 s on 32 vCPUs (AMD EPYC)."]}}